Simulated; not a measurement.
{"title": "Sb dissolved in Ti", "series": ["Guests in Ti, on the host's site", "Sb in elemental metals, on the host's site"], "method": "Plane-wave PAW DFT in our DFT code, in a neutral periodic cell of the ideal crystal, of fixed size, at 0 K, with no zero-point energy or spin–orbit coupling. The learned potential PET-OMat-S 1.0 proposed starting structures, and gives none of the values. r²SCAN relaxed them with quicker settings: a 2×2×2 k-mesh, a smearing of 0.2 eV, coarser grids, larger cores for a host's late metals, and plane waves that fade out around 390 eV. r²SCAN's energies are single points at those structures, on a 6×6×5 mesh (interpolated from a coarser one) with that cutoff at 390 eV and a search for lower electronic and magnetic states, and are extrapolated from a smearing of 0.1 eV to none. PBEsol, RPBE and optB86b-vdW gave single points on the coarse mesh, with spin only where r²SCAN has moments and with those structures stretched to each one's own lattice, and take r²SCAN's correction for the mesh.", "definitions": "A solution energy is that of putting one guest atom in the crystal, and is positive where that costs energy. The guest comes from rhombohedral Sb. A removed host atom joins the host. A relaxation volume is by how much the defect would swell the crystal at a fixed shape (which the bulk modulus also assumes), from the cell's pressure. The strain energy is roughly what that swelling would take off the solution energy, and hasn't been taken off. A route's highest saddle includes the making of any vacancy, and so is its activation energy in equilibrium, along its easiest direction. Routes and sites that aren't listed aren't compared, and may be lower.", "known_errors": "These solution energies haven't been checked against measurements. In metals, solutes' activation energies by vacancies were on average 6% off the measured ones, and their differences 74%. That misses our mark for the differences. In tests, a final mesh 1.6 times as dense moved 9 solution energies by 0.03 eV on average (0.9% of their size, and 0.06 eV at most). Cells of twice the size moved 15 solution energies by 0.05 eV on average (1.4% of their size, and 0.19 eV at most). VASP in our DFT code's place moved 9 solution energies by 0.01 eV on average (0.3% of their size, and 0.03 eV at most).", "host": {"name": "Ti", "structure": "hexagonal close-packed", "space_group": "P6_3/mmc (194)", "r²SCAN lattice constants, Å": [2.936, 2.936, 4.639], "r²SCAN bulk modulus, GPa": 117, "supercell": "96 sites, at least 11.74 Å from their images"}, "sites": {"on the Ti site": {"solution energy, eV": {"r²SCAN": -1.34, "PBEsol": -1.34, "RPBE": -1.08, "optB86b-vdW": -1.19}, "agreement": "r²SCAN, PBEsol, RPBE and optB86b-vdW put it from -1.34 to -1.08 eV, a spread of 19% of r²SCAN's value.", "in r²SCAN": {"guest's nearest atoms' distances, Å": {"Ti": [2.9, 2.9, 2.9, 2.9, 2.91, 2.91, 2.94, 2.95, 2.95, 2.95, 2.95, 2.95]}, "guest's moment, μB": 0.0, "relaxation volume, Å³": 2.6, "those distances in the perfect crystal, Å": {"Ti": [2.87, 2.87, 2.87, 2.87, 2.87, 2.87, 2.94, 2.94, 2.94, 2.94, 2.94, 2.94]}, "guest's distance from the site, Å": 0.0, "largest move of a host atom, Å": 0.06, "strain energy of the fixed cell, eV": 0.0, "atoms around the guest (x y z from it, Å)": "Ti 0.02 1.70 -2.35; Ti -1.47 -0.84 -2.35; Ti -1.46 -0.85 2.36; Ti 0.01 1.70 2.35; Ti 1.47 -0.86 -2.35; Ti 1.48 -0.85 2.36; Ti -1.50 2.54 0.00; Ti -2.94 0.02 0.00; Ti 1.45 -2.56 0.00; Ti 2.95 0.03 0.00; Ti -1.45 -2.57 0.00; Ti 1.50 2.54 0.00"}}}, "compared": {"each route's highest saddle over the guest on its lowest site, eV": {"by vacancies": {"r²SCAN": 2.79, "PBEsol": 2.66, "RPBE": 2.49, "optB86b-vdW": 2.57}}}, "run_times": ["r²SCAN relaxation of the perfect supercell, in our DFT code (96 atoms): 96 s on 16 vCPUs (AMD EPYC).", "r²SCAN single points at the full cutoff, on the fine mesh with a search for lower electronic states, and on the coarse mesh, in our DFT code (96 atoms): 514 s on 16 vCPUs (AMD EPYC).", "single points in PBEsol, RPBE, optB86b-vdW, in our DFT code (96 atoms): 118 s on 8 vCPUs (AMD EPYC).", "relaxations of a reference crystal or molecule in each functional, in our DFT code, 4 runs (2 to 6 atoms): 6 to 56 s each on 8 vCPUs (AMD EPYC).", "a search for single sites' forms with the learned potential PET-OMat-S 1.0, which only proposes structures (96 atoms): 35 s on 4 vCPUs (AMD EPYC).", "r²SCAN relaxations of one site, in our DFT code (96 atoms): 103 s on 8 vCPUs (AMD EPYC 9755).", "r²SCAN single points at the full cutoff, on the fine mesh with a search for lower electronic states, and on the coarse mesh, in our DFT code (96 atoms): 35 s on one H100.", "single points in PBEsol, RPBE, optB86b-vdW, in our DFT code (96 atoms): 11 s on one H100."]}